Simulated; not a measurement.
{"series": "Dopants on 2.08% of the Hf sites of HfS₂ (3.1×10²⁰ cm⁻³)", "what_changes": "the dopant", "about": "These values are gathered from the members' own records, and the series may have further members that aren't given here. A pair of members is compared in the methods that have both. The methods disagree on it if two put it in opposite orders, each by more than any stated margin, and it's otherwise too close to tell if one is within that margin. Signs are counted likewise. A percentage is null where the mean size is within the margin. Agreement between methods doesn't show that they're right.", "quantities": [{"quantity": "free electrons for each dopant, with holes negative", "methods_and_checks": ["Plane-wave PAW calculations in VASP 6.6.1 (our patched build) of ordered supercells with the undoped lattice, on r²SCAN's structures (with rVV10 in a layered host), with no spin–orbit coupling. Our own script unfolds their bands onto the host's."], "agreement": {"margin": 0.15, "all methods": {"on_each_pair's_order": {"agree": 0, "disagree": 0, "too_close_to_tell": 3}}, "r²SCAN against TASK": {"on_each_pair's_order": {"agree": 0, "disagree": 0, "too_close_to_tell": 3}, "mean_difference": 0.0, "mean_absolute_difference_as_percent_of_the_mean_size": null}, "LAK against TASK": {"on_each_pair's_order": {"agree": 0, "disagree": 0, "too_close_to_tell": 3}, "mean_difference": 0.0, "mean_absolute_difference_as_percent_of_the_mean_size": null}}}, {"quantity": "the gap between the cell's own filled and empty bands, at the undoped lattice, in eV", "methods_and_checks": ["Plane-wave PAW calculations in VASP 6.6.1 (our patched build) of ordered supercells with the undoped lattice, on r²SCAN's structures (with rVV10 in a layered host), with no spin–orbit coupling. Our own script unfolds their bands onto the host's. It's over the k-points that were run, and counts the dopant's own bands. It's negative where they overlap, and isn't given where the carriers are clearly free or a band is partly filled."], "agreement": {"margin": 0.01, "all methods": {"on_each_pair's_order": {"agree": 3, "disagree": 0}}, "r²SCAN against TASK": {"on_each_pair's_order": {"agree": 3, "disagree": 0}, "mean_difference": -0.242, "mean_absolute_difference_as_percent_of_the_mean_size": 26.2}, "LAK against TASK": {"on_each_pair's_order": {"agree": 3, "disagree": 0}, "mean_difference": -0.0167, "mean_absolute_difference_as_percent_of_the_mean_size": 17.1}}}, {"quantity": "the change in the gap between the host's band edges, at the undoped lattice, in eV", "methods_and_checks": ["Plane-wave PAW calculations in VASP 6.6.1 (our patched build) of ordered supercells with the undoped lattice, on r²SCAN's structures (with rVV10 in a layered host), with no spin–orbit coupling. Our own script unfolds their bands onto the host's. None of these functionals has the carriers' dynamical screening, which narrows a real doped crystal's gap, and only the hybrid has part of their exchange. The gap's narrowing by carriers missed our check: for Si in β-Ga₂O₃ and Zn in GaAs, HSE06 gave only about 12% of that inferred from measurements, and the meta-GGAs about 5%. For 11 isovalent dopants in tetrahedral hosts and In₂O₃, HSE06's change of gap, with the lattice free, always had the measured sign, and a median error of 0.02 eV, or 18% (15 to 34% in the meta-GGAs). It missed our check on the differences between one host's dopants. The array's shape matters. For 147 dopants in two shapes of cell, scaled to one concentration, r²SCAN's change of gap differed by a median of 0.012 eV (28% of it), and for one in ten by over 0.04 eV, or more than its own size. The edges are the host's own, at a point 0.17 Å⁻¹ from Γ and at L, and each is the mean of any states that the dopant splits, at one k-point of the cell. Its own states, a split-off one or another valley may lie further into the gap."], "agreement": {"margin": 0.01, "all methods": {"on_each_pair's_order": {"agree": 1, "disagree": 0, "too_close_to_tell": 2}}, "LAK against TASK": {"on_each_pair's_order": {"agree": 1, "disagree": 0, "too_close_to_tell": 2}, "mean_difference": 0.00367, "mean_absolute_difference_as_percent_of_the_mean_size": 77.0}, "r²SCAN against TASK": {"on_each_pair's_order": {"agree": 0, "disagree": 0, "too_close_to_tell": 1}, "mean_difference": -0.005, "mean_absolute_difference_as_percent_of_the_mean_size": null}}}, {"quantity": "the change in the gap once the lattice is free, in eV", "methods_and_checks": ["Plane-wave PAW calculations in VASP 6.6.1 (our patched build) of ordered supercells with the undoped lattice, on r²SCAN's structures (with rVV10 in a layered host), with no spin–orbit coupling. Our own script unfolds their bands onto the host's. None of these functionals has the carriers' dynamical screening, which narrows a real doped crystal's gap, and only the hybrid has part of their exchange. The gap's narrowing by carriers missed our check: for Si in β-Ga₂O₃ and Zn in GaAs, HSE06 gave only about 12% of that inferred from measurements, and the meta-GGAs about 5%. For 11 isovalent dopants in tetrahedral hosts and In₂O₃, HSE06's change of gap, with the lattice free, always had the measured sign, and a median error of 0.02 eV, or 18% (15 to 34% in the meta-GGAs). It missed our check on the differences between one host's dopants. The array's shape matters. For 147 dopants in two shapes of cell, scaled to one concentration, r²SCAN's change of gap differed by a median of 0.012 eV (28% of it), and for one in ten by over 0.04 eV, or more than its own size. The edges are the host's own, at a point 0.17 Å⁻¹ from Γ and at L, and each is the mean of any states that the dopant splits, at one k-point of the cell. Its own states, a split-off one or another valley may lie further into the gap. To that is added the undoped host's change of gap, in r²SCAN+rVV10, under the strain that would free the doped cell."], "agreement": {"margin": 0.01, "all methods": {"on_each_pair's_order": {"agree": 1, "disagree": 0, "too_close_to_tell": 2}}, "LAK against TASK": {"on_each_pair's_order": {"agree": 1, "disagree": 0, "too_close_to_tell": 2}, "mean_difference": 0.00367, "mean_absolute_difference_as_percent_of_the_mean_size": 78.3}, "r²SCAN against TASK": {"on_each_pair's_order": {"agree": 0, "disagree": 0, "too_close_to_tell": 1}, "mean_difference": -0.0055, "mean_absolute_difference_as_percent_of_the_mean_size": null}}}, {"quantity": "the lattice's mean linear strain over the dopants' density, in Å³", "methods_and_checks": [{"for": ["V", "Nb", "Re"], "about": "r²SCAN+rVV10 in VASP 6.6.1 (our patched build): the stress of an ordered supercell, relaxed at the undoped lattice, over the host's stiffness. Against measured lattices, for 17 dopants in Si, Ge, diamond, GaAs, GaSb and two oxides, the median error in the strain over the dopants' density was 0.25 Å³, or 9%, with every sign right, which passed our check. In those oxides, Nb's in SrTiO₃ was 1% too large, and Sn's in In₂O₃ 37% too small. It has no layered host."}, {"for": ["Ta"], "about": "r²SCAN+rVV10 in VASP 6.6.1 (our patched build): the stress of an ordered supercell, relaxed at the undoped lattice, over the host's stiffness. Against measured lattices, for 17 dopants in Si, Ge, diamond, GaAs, GaSb and two oxides, the median error in the strain over the dopants' density was 0.25 Å³, or 9%, with every sign right, which passed our check. In those oxides, Nb's in SrTiO₃ was 1% too large, and Sn's in In₂O₃ 37% too small. It has no layered host. "}]}, {"quantity": "the strain across c over the dopants' density, in Å³", "methods_and_checks": [{"for": ["V", "Nb", "Re"], "about": "r²SCAN+rVV10 in VASP 6.6.1 (our patched build): the stress of an ordered supercell, relaxed at the undoped lattice, over the host's stiffness. Against measured lattices, for 17 dopants in Si, Ge, diamond, GaAs, GaSb and two oxides, the median error in the strain over the dopants' density was 0.25 Å³, or 9%, with every sign right, which passed our check. In those oxides, Nb's in SrTiO₃ was 1% too large, and Sn's in In₂O₃ 37% too small. It has no layered host."}, {"for": ["Ta"], "about": "r²SCAN+rVV10 in VASP 6.6.1 (our patched build): the stress of an ordered supercell, relaxed at the undoped lattice, over the host's stiffness. Against measured lattices, for 17 dopants in Si, Ge, diamond, GaAs, GaSb and two oxides, the median error in the strain over the dopants' density was 0.25 Å³, or 9%, with every sign right, which passed our check. In those oxides, Nb's in SrTiO₃ was 1% too large, and Sn's in In₂O₃ 37% too small. It has no layered host. "}]}, {"quantity": "the strain along c over the dopants' density, in Å³"}]}